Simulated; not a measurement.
{"formula": "KGdTeSe", "space_group": "R3m", "property": "band gap", "method": {"name": "HSE06, without phonons or spin–orbit coupling, but for the values that name the coupling", "program": "dft", "known_error": "In our tests on 150 semiconductors to which it gave 1 to 4 eV, HSE06 missed the measured gap by 0.3 eV on average, and was up to about 1 eV too narrow in ionic ones."}, "notes": ["Whether the gap is direct is judged in the zone of the magnetic cell, which is twice as large as the crystal's primitive cell and folds its bands.", "That is with the moments along c, and is only an estimate, since a magnet's band edges may be other states in the two methods.", "The remaining notes are on the crystal's structure and ground state.", "r²SCAN+rVV10 can choose the wrong magnetic order, or give one to a crystal that really has none."], "structure": {"cell": {"a": 4.352, "c": 23.537}, "sites": [["K", "3a", 0, 0, 0], ["Gd", "3a", 0, 0, 0.4893], ["Te", "3a", 0, 0, 0.233], ["Se", "3a", 0, 0, 0.7588]], "relaxed_in": "r²SCAN+rVV10", "starting_structure": "a calculated one from the Open Quantum Materials Database"}, "values": {"band_gap_eV": 2.08, "gap_type": "indirect", "least_direct_gap_eV": 2.19, "band_gap_with_spin_orbit_eV": 1.85}, "ground_state": {"method": "r²SCAN+rVV10", "program": "dft", "energy_above_hull_meV_per_atom": 13, "band_gap_eV": 1.71, "band_gap_with_spin_orbit_eV": 1.49, "magnetic_order": "antiferromagnetic"}, "notes_on_the_results": {"notes": ["The gap with spin–orbit coupling is HSE06's, less the 0.23 eV that the coupling takes from the gap in r²SCAN+rVV10 on this structure."]}, "run_times": {"this_property": ["HSE06 single point with band energies (8 atoms, 30 k-points, bands at 6 k-points, spin-polarised): 33 s on 16 vCPUs (AMD EPYC).", "PBEsol+U single point (8 atoms, 12 k-points, spin-polarised): 10 s on 4 vCPUs (Intel Xeon).", "HSE06 single point (8 atoms, 30 k-points, spin-polarised): 17 s on 16 vCPUs (Intel Xeon).", "Together these used 14 vCPU-minutes."]}}